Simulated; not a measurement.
{"formula": "YCoZn", "space_group": "Pnma", "property": "altermagnetism and spin splitting", "method": {"name": "r²SCAN", "program": "dft", "known_error": "Its classing of a given order agreed with a second analysis for all 137 antiferromagnets in our tests, so it is as sure as the calculated order and structure."}, "notes": ["The remaining notes are on the crystal's structure and ground state.", "r²SCAN puts the magnetic metals Cr, Fe and Co too low in energy beside many of their compounds, so one that has been made can seem unstable, most of all where that element is among its competing phases.", "r²SCAN can give a metal moments that are too large, or that the real one lacks, and can choose the wrong order."], "structure": {"cell": {"a": 6.895, "b": 3.838, "c": 8.162}, "sites": [["Y", "4c", 0.0386, 0.25, 0.1819], ["Co", "4c", 0.2633, 0.25, 0.8801], ["Zn", "4c", 0.1354, 0.25, 0.5596]], "relaxed_in": "r²SCAN", "starting_structure": "a guess, made by putting other elements into another crystal's structure, and relaxing or resizing it with learned potentials"}, "values": {"is_altermagnet": false, "largest_spin_moment_within_a_sphere_μB": 1.4, "best_other_order_less_best_altermagnet_meV_per_magnetic_atom": -39}, "ground_state": {"method": "r²SCAN", "program": "dft", "energy_above_hull_meV_per_atom": 128, "magnetic_order": "antiferromagnetic"}, "notes_on_the_results": {"notes": ["In the calculated order, spins are parallel out to 3.84 Å, and opposed in all of the Co–Co pairs at 4.05 Å and in all at 4.26 Å. The real crystal's pattern can be another.", "It isn't an altermagnet, since an inversion takes one spin's atoms to the other's, which makes the two spins' bands the same at every k-point. Of the orders that were searched, the best altermagnet lies 39 meV per Co higher. That compares the best order of each sort on the structure and k-points of the search's rougher runs, and so leaves out what each gains by relaxing."]}}